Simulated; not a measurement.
{"formula": "NiTiO3", "space_group": "R-3", "property": "a calculation that gave no result", "of": {"calculation": "a search for hops in a learned potential", "settings": {"ion": "Ni", "by": "vacancy"}}, "method": {"name": "a search for hops in a learned potential, for the crystal as relaxed in r²SCAN+U (U = 2.4 eV on Ni and 1.4 eV on Ti)", "program": "UPET 0.3.1, and the DFT code"}, "notes": ["The remaining notes are on the crystal's structure and ground state.", "In our tests on oxides of divalent Mn or Ni, the gap in r²SCAN with a U was mostly too narrow, by up to 1.8 eV.", "r²SCAN+U can choose the wrong magnetic order, or give one to a crystal that really has none."], "structure": {"cell": {"a": 5.042, "c": 13.798}, "sites": [["Ni", "6c", 0, 0, 0.1496], ["Ti", "6c", 0, 0, 0.356], ["O", "18f", 0.0157, 0.7015, 0.2533]], "relaxed_in": "r²SCAN+U (U = 2.4 eV on Ni and 1.4 eV on Ti)", "starting_structure": "a measured one from the Crystallography Open Database"}, "ground_state": {"method": "r²SCAN+U", "program": "dft", "energy_above_hull_meV_per_atom": 0, "magnetic_order": "antiferromagnetic"}, "notes_on_the_results": {"notes": ["No barrier is given for Ni by vacancies, since the search in the learned potential failed to reach the saddle of a hop that may decide the barrier. So DFT had no sound path to calculate. The search ran in the learned potential PET-OMat, in a supercell of 80 atoms that repeats every 10.1 Å, with the crystal's lattice held. The vacancy and its saddles were then relaxed again in a cell of 320 atoms (14.8 Å), whose energies are given. The potential has no notion of charge. The vacancy is lowest on a single site. It is 0.18 eV higher when split, with one Ni between two empty sites that lie 4.13 Å apart (that Ni has 6 O at 2.08 Å and 6 Ti at 2.96 Å). Energies are counted from the vacancy's lowest form. The vacancy's lowest hops are one from the plain vacancy to the split vacancy, of 2.07 Å along c, with its saddle at 1.28 eV; one from the plain vacancy to the plain vacancy, of 2.95 Å, at 1.40 eV. Of 4 candidate hops, 3 were followed to a saddle, and 1 of those proved to be several hops in a row. As the potential relaxes them, without DFT, the hops that it followed to a saddle cross the crystal in all three directions at 1.40 eV, which is at best an upper limit. That figure doesn't count as a value. Halfway along, and roughly relaxed by the potential in the smaller cell, one hop whose saddle wasn't reached lies at 1.48 eV. The search broke down there, so that is no result. Its band had its highest image at 1.48 eV when given up, which is no result either. Every barrier, place, length and energy here, but the perfect crystal's, comes from structures that the learned potential relaxed and DFT didn't. Fixed settings of the search for hops, unless a run says otherwise: BFGS relaxes the defect's forms to 0.015 eV/Å or for 150 steps, whichever comes first. Each hop is first relaxed halfway along, in up to 5 of the roomiest ways past the atoms in between. Only hops that may bear on a barrier, and a few more, get a band, by one of those ways. Another way gets one only if its middle lies below that band's top, so a lower way can be missed. A band starts with 5 to 9 images between its ends, and has springs of 1 eV/Å² and the improved tangent. FIRE moves it to 0.3 eV/Å or for 25 steps, and then, with its top image climbing and looser limits for the others, to 0.04 eV/Å or for 80 steps. A band that passes a resting place is split there. A top image that hasn't settled is then moved on its own, by BFGS. A hop is given up if its ends relax to other places, if over 0.12 eV/Å is left on its top image, or if an atom jumps over 2.2 Å between images. In a larger cell BFGS relaxes each form and saddle to 0.01 eV/Å or for 110 steps, with a saddle kept from moving along its band. Any band still running 120 minutes into the search is stopped, and so is any relaxation at 180 minutes. Within one search, any second potential only recalculates the energies, with no atom moved, and its figures aren't given here."]}, "run_times": {"this_calculation": ["The learned potential PET-OMat, relaxations and nudged elastic bands for a vacancy's hops, then single points of the smaller cell in MACE-MPA-0 (79 atoms, at least 3 paths, minima and saddles relaxed again with 319 atoms): 11 min on 16 vCPUs (AMD EPYC)."]}}